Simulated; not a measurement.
{"material": "amorphous Ga₁O₁.₂₉N₀.₁₄ on Si", "family": "amorphous insulators on silicon, germanium and other cubic channels", "design": {"channel": "Si", "host": "Ga", "guest": null, "share": 0.3, "nitrogen": 0.1}, "what": "one periodic stack of amorphous Ga₁O₁.₂₉N₀.₁₄ and Si(001), with two interfaces", "formula": "Ga58N10O88Si88", "method": "A stack is periodic, with two abrupt interfaces on Si(001), and has no native oxide, interlayer, hydrogen or fixed charge. The insulator has just enough extra anions to take the electrons of the faces' cut bonds. The insulator was melted and quenched between the faces by the learned potential PET-MAD, with every mass set to 25 u, under restraints that keep the channel whole, its back bonds free of anions, the anions apart and the film unpolarised. Then r²SCAN relaxed it for up to about eight steps at one k-point, with the channel's inner planes held, and lined up the two sides by the potentials at their atoms. The insulator's edges are medians over 6 cells of the glass alone, which PET-MAD quenched and r²SCAN relaxed. They are from PBE0 with 1/ε∞ of exact exchange, in one snapshot of PET-MAD's zero-point and 300 K vibrations. The channel's edges are HSE06's at r²SCAN's lattice, with the valence edge raised as spin–orbit coupling raises r²SCAN's. The code is our DFT code, but for the channel's lattice and spin–orbit shift and the glass's ε∞, which are VASP's.", "check_against_measurements": {"summary": "This method failed its check, against internal photoemission from one group on 12 channels and photoemission from seven groups on silicon. Between channels, a change in the insulator's conduction edge over the channel's valence edge was 0.68 eV off (root mean square), where 0.5 was allowed and predicting no change gives 0.70. A change of insulator was 0.69 eV off for electrons, against 0.64, and 0.87 for holes, against 0.92. Without silica, both were about twice as far off as predicting no change. Against internal photoemission, the conduction edges of insulators other than silica lay 0.5 eV too low on silicon, on average, and 0.5 eV too high on germanium. Barriers for holes were 0.7 eV too high on average, and Al₂O₃'s and HfO₂'s on silicon 0.9 to 2.3 eV too high. Nine of the alloy channels weren't compared, SiGe among them. The channel's gap, which the barrier for electrons subtracts, is unchecked, as are the density, the permittivity and the bonds.", "properties": {}}, "caveats": ["The potential feels no long-range field, and it sets where the ions near the interface end up, and so the interface's dipole. Melting eight pairs again in r²SCAN moved their mean barriers by up to 0.7 eV, and the standard errors leave that out.", "A stack has a gap if r²SCAN gives it over 0.3 eV at its one k-point. The others are averaged in, and the mean is unsound if they are the majority.", "By our own rule, a cell is partly crystallised if its cations' strongest Bragg peak is over half a perfect crystal's. Glassy ones have 0.15 to 0.4 of it, and some lie between.", "The hybrid's gaps of these glasses can miss those of real films by about 2 eV either way. Silica's is 9.9 eV against a measured 8.9 (Afanas'ev and Stesmans, 2000)."], "this_stack": {"electron_barrier_ev": null, "hole_barrier_ev": null, "r2scan_gap_at_one_k_point_ev": 0.043}, "mean_of_all_stacks": {"electron_barrier_ev": null, "hole_barrier_ev": null, "percent_with_a_gap": 10.0}, "partly_crystallised": false, "strongest_bragg_peak_of_the_cations": 0.144, "mean_atom_of_the_channel_faces": {"bonds_to_insulator_anions": 2.0, "bonds_to_insulator_cations": 0.062, "bonds_along_the_face": 0.0, "share_with_under_four_bonds": 0.0}, "largest_force_left_ev_angstrom": 0.102, "quench_ps": 15.0, "structure_from_learned_potential": {"lattice_angstrom": [[10.88, 0.0, 0.0], [0.0, 10.88, 0.0], [0.0, 0.0, 32.075]], "sites_fractional": [["Si", 0.9783, 0.9806, 0.4273], ["Si", 0.2758, 0.267, 0.4261], ["Si", 0.9793, 0.4636, 0.4285], ["Si", 0.2796, 0.7641, 0.4269], ["Si", 0.481, 0.9823, 0.4269], ["Si", 0.7695, 0.2617, 0.416], ["Si", 0.4713, 0.4887, 0.4292], ["Si", 0.7744, 0.7677, 0.4264], ["Si", 0.125, 0.368, 0.3838], ["Si", 0.3802, 0.1268, 0.383], ["Si", 0.1257, 0.8708, 0.3865], ["Si", 0.3752, 0.6242, 0.3814], ["Si", 0.6225, 0.3853, 0.3836], ["Si", 0.885, 0.1208, 0.3787], ["Si", 0.63, 0.8768, 0.3846], ["Si", 0.8816, 0.6206, 0.3853], ["Si", 0.0057, 0.2496, 0.3382], ["Si", 0.2487, 0.9996, 0.3417], ["Si", 0.0031, 0.7478, 0.3414], ["Si", 0.2461, 0.4991, 0.3404], ["Si", 0.5034, 0.2531, 0.3402], ["Si", 0.749, 0.0005, 0.3393], ["Si", 0.5038, 0.7511, 0.3405], ["Si", 0.7509, 0.5053, 0.3406], ["Si", 0.125, 0.125, 0.2968], ["Si", 0.375, 0.375, 0.2968], ["Si", 0.125, 0.625, 0.2968], ["Si", 0.375, 0.875, 0.2968], ["Si", 0.625, 0.125, 0.2968], ["Si", 0.875, 0.375, 0.2968], ["Si", 0.625, 0.625, 0.2968], ["Si", 0.875, 0.875, 0.2968], ["Si", 0.0, 0.0, 0.2544], ["Si", 0.25, 0.25, 0.2544], ["Si", 0.0, 0.5, 0.2544], ["Si", 0.25, 0.75, 0.2544], ["Si", 0.5, 0.0, 0.2544], ["Si", 0.75, 0.25, 0.2544], ["Si", 0.5, 0.5, 0.2544], ["Si", 0.75, 0.75, 0.2544], ["Si", 0.125, 0.375, 0.212], ["Si", 0.375, 0.125, 0.212], ["Si", 0.125, 0.875, 0.212], ["Si", 0.375, 0.625, 0.212], ["Si", 0.625, 0.375, 0.212], ["Si", 0.875, 0.125, 0.212], ["Si", 0.625, 0.875, 0.212], ["Si", 0.875, 0.625, 0.212], ["Si", 0.0, 0.25, 0.1696], ["Si", 0.25, 0.0, 0.1696], ["Si", 0.0, 0.75, 0.1696], ["Si", 0.25, 0.5, 0.1696], ["Si", 0.5, 0.25, 0.1696], ["Si", 0.75, 0.0, 0.1696], ["Si", 0.5, 0.75, 0.1696], ["Si", 0.75, 0.5, 0.1696], ["Si", 0.125, 0.125, 0.1272], ["Si", 0.375, 0.375, 0.1272], ["Si", 0.125, 0.625, 0.1272], ["Si", 0.375, 0.875, 0.1272], ["Si", 0.625, 0.125, 0.1272], ["Si", 0.875, 0.375, 0.1272], ["Si", 0.625, 0.625, 0.1272], ["Si", 0.875, 0.875, 0.1272], ["Si", 0.9964, 0.0014, 0.0852], ["Si", 0.2505, 0.2527, 0.0832], ["Si", 0.9989, 0.4994, 0.0821], ["Si", 0.2521, 0.7505, 0.0843], ["Si", 0.501, 0.9931, 0.0857], ["Si", 0.7519, 0.2508, 0.0831], ["Si", 0.5017, 0.4947, 0.0836], ["Si", 0.7552, 0.7447, 0.0824], ["Si", 0.1273, 0.3798, 0.0385], ["Si", 0.3723, 0.1134, 0.0444], ["Si", 0.1237, 0.8792, 0.044], ["Si", 0.3748, 0.6193, 0.0424], ["Si", 0.6223, 0.3675, 0.0383], ["Si", 0.8762, 0.1242, 0.0406], ["Si", 0.6239, 0.8688, 0.0423], ["Si", 0.8756, 0.6179, 0.0348], ["Si", 0.0181, 0.2354, 0.9976], ["Si", 0.222, 0.0235, 0.9992], ["Si", 0.028, 0.7396, 0.9991], ["Si", 0.2358, 0.5267, 0.9944], ["Si", 0.5161, 0.2076, 0.0016], ["Si", 0.7298, 0.0104, 0.0001], ["Si", 0.5165, 0.7228, 0.0001], ["Si", 0.7196, 0.5087, 0.9908], ["Ga", 0.0155, 0.2418, 0.6787], ["O", 0.2033, 0.1475, 0.5542], ["Ga", 0.529, 0.0457, 0.7714], ["Ga", 0.4955, 0.4722, 0.723], ["O", 0.7784, 0.0648, 0.889], ["Ga", 0.744, 0.8632, 0.7469], ["O", 0.1892, 0.9495, 0.8463], ["O", 0.0455, 0.6719, 0.5478], ["Ga", 0.1478, 0.5428, 0.8172], ["Ga", 0.5633, 0.1865, 0.6975], ["O", 0.2354, 0.2024, 0.4686], ["Ga", 0.909, 0.1557, 0.8685], ["O", 0.4873, 0.08, 0.8771], ["Ga", 0.8563, 0.4042, 0.7294], ["Ga", 0.5271, 0.8548, 0.8287], ["O", 0.4218, 0.593, 0.6278], ["O", 0.2681, 0.5602, 0.5411], ["O", 0.0589, 0.5158, 0.4673], ["Ga", 0.1598, 0.0846, 0.9234], ["O", 0.6435, 0.9851, 0.8128], ["O", 0.4942, 0.5574, 0.4745], ["O", 0.9036, 0.3249, 0.8697], ["O", 0.0378, 0.2504, 0.6223], ["O", 0.5295, 0.3568, 0.6821], ["O", 0.683, 0.9635, 0.5209], ["Ga", 0.9014, 0.6501, 0.5818], ["Ga", 0.0001, 0.9778, 0.7121], ["O", 0.2862, 0.2815, 0.7197], ["O", 0.6906, 0.4794, 0.5287], ["Ga", 0.3915, 0.5849, 0.8061], ["O", 0.2667, 0.1711, 0.8869], ["O", 0.4544, 0.9948, 0.5713], ["O", 0.6891, 0.1589, 0.4415], ["O", 0.9348, 0.7763, 0.6209], ["Ga", 0.8256, 0.887, 0.6453], ["N", 0.2382, 0.6878, 0.7962], ["O", 0.847, 0.0013, 0.7417], ["O", 0.2622, 0.7048, 0.4728], ["Ga", 0.196, 0.4517, 0.7249], ["O", 0.124, 0.4061, 0.5702], ["Ga", 0.4566, 0.8889, 0.6978], ["Ga", 0.0202, 0.5578, 0.6708], ["O", 0.3421, 0.5233, 0.7068], ["N", 0.6263, 0.1163, 0.6502], ["N", 0.1636, 0.6281, 0.6392], ["O", 0.5795, 0.9064, 0.7372], ["O", 0.7195, 0.9166, 0.6013], ["Ga", 0.3241, 0.0753, 0.8382], ["Ga", 0.7271, 0.638, 0.6787], ["Ga", 0.2788, 0.0106, 0.5795], ["N", 0.1292, 0.1401, 0.9799], ["Ga", 0.6579, 0.1097, 0.493], ["O", 0.5002, 0.8499, 0.6425], ["Ga", 0.5681, 0.9933, 0.6165], ["O", 0.4036, 0.8149, 0.8715], ["Ga", 0.8072, 0.8875, 0.55], ["O", 0.9052, 0.7912, 0.8784], ["Ga", 0.5174, 0.905, 0.5253], ["Ga", 0.7872, 0.1695, 0.6449], ["Ga", 0.5374, 0.7078, 0.6054], ["O", 0.0831, 0.847, 0.689], ["Ga", 0.8655, 0.4258, 0.8204], ["O", 0.1922, 0.1384, 0.8014], ["O", 0.9628, 0.9328, 0.5458], ["O", 0.4886, 0.3577, 0.8881], ["O", 0.7822, 0.9327, 0.9614], ["Ga", 0.5349, 0.7424, 0.9067], ["O", 0.8484, 0.2633, 0.6912], ["N", 0.2559, 0.9663, 0.9509], ["O", 0.4167, 0.211, 0.8038], ["O", 0.9352, 0.5219, 0.6175], ["N", 0.4532, 0.7724, 0.9552], ["Ga", 0.8785, 0.9327, 0.9156], ["O", 0.9428, 0.2929, 0.9586], ["Ga", 0.274, 0.2624, 0.7773], ["Ga", 0.8067, 0.3831, 0.4992], ["O", 0.1114, 0.6113, 0.7224], ["Ga", 0.3737, 0.4857, 0.9013], ["O", 0.798, 0.2913, 0.6019], ["O", 0.3808, 0.8735, 0.4344], ["O", 0.4075, 0.9607, 0.8014], ["O", 0.9912, 0.8021, 0.9539], ["O", 0.7849, 0.7172, 0.5475], ["O", 0.622, 0.6213, 0.9836], ["O", 0.2963, 0.5173, 0.8513], ["Ga", 0.0268, 0.699, 0.9088], ["O", 0.8742, 0.8756, 0.4406], ["O", 0.6261, 0.1138, 0.986], ["O", 0.7775, 0.7997, 0.6928], ["O", 0.926, 0.0877, 0.8155], ["N", 0.8608, 0.3636, 0.4451], ["O", 0.7625, 0.4733, 0.7734], ["O", 0.3742, 0.3763, 0.4382], ["Ga", 0.1012, 0.7936, 0.636], ["Ga", 0.3794, 0.6407, 0.5084], ["Ga", 0.6442, 0.0987, 0.8573], ["O", 0.4381, 0.2491, 0.9616], ["Ga", 0.1981, 0.2564, 0.5988], ["O", 0.9288, 0.4283, 0.5354], ["O", 0.2271, 0.9354, 0.521], ["O", 0.4158, 0.0609, 0.7069], ["Ga", 0.9524, 0.3709, 0.5901], ["O", 0.6041, 0.6079, 0.7176], ["O", 0.8609, 0.5454, 0.6962], ["Ga", 0.3107, 0.6502, 0.6707], ["O", 0.5203, 0.6989, 0.8033], ["O", 0.1904, 0.7343, 0.8963], ["Ga", 0.271, 0.1379, 0.6879], ["O", 0.3241, 0.785, 0.7064], ["O", 0.5159, 0.3531, 0.5854], ["O", 0.1022, 0.1179, 0.7045], ["O", 0.7603, 0.7381, 0.788], ["N", 0.5118, 0.7309, 0.5412], ["Ga", 0.9095, 0.4108, 0.9212], ["O", 0.7067, 0.7044, 0.4652], ["O", 0.7421, 0.4542, 0.9402], ["O", 0.5046, 0.0195, 0.4782], ["O", 0.1885, 0.8708, 0.5954], ["O", 0.0559, 0.3992, 0.6964], ["O", 0.0035, 0.5415, 0.9187], ["Ga", 0.8121, 0.1507, 0.7707], ["O", 0.2754, 0.1219, 0.6305], ["Ga", 0.6456, 0.6, 0.7769], ["O", 0.7482, 0.537, 0.8539], ["O", 0.8995, 0.0343, 0.6581], ["O", 0.6754, 0.2594, 0.8374], ["O", 0.651, 0.801, 0.8709], ["Ga", 0.3046, 0.8197, 0.9319], ["O", 0.6807, 0.639, 0.6244], ["Ga", 0.6363, 0.4565, 0.8907], ["N", 0.5054, 0.4649, 0.7817], ["Ga", 0.2491, 0.7923, 0.844], ["O", 0.1428, 0.6456, 0.9862], ["Ga", 0.0895, 0.5164, 0.5228], ["Ga", 0.4244, 0.2072, 0.9081], ["O", 0.0064, 0.0494, 0.9007], ["O", 0.0294, 0.0476, 0.4683], ["O", 0.2009, 0.4161, 0.7811], ["Ga", 0.563, 0.3047, 0.7966], ["O", 0.5189, 0.5788, 0.8957], ["O", 0.2937, 0.485, 0.9501], ["Ga", 0.7825, 0.712, 0.8473], ["Ga", 0.4546, 0.4115, 0.6323], ["Ga", 0.1647, 0.0842, 0.4998], ["O", 0.0788, 0.9054, 0.7624], ["Ga", 0.6675, 0.344, 0.5677], ["Ga", 0.0995, 0.8383, 0.5433], ["N", 0.6292, 0.1867, 0.7535], ["O", 0.9039, 0.2982, 0.7734], ["Ga", 0.2294, 0.5244, 0.5962], ["O", 0.2884, 0.3835, 0.6258], ["Ga", 0.6558, 0.6422, 0.515], ["Ga", 0.0792, 0.0133, 0.8065], ["O", 0.7123, 0.2449, 0.5218], ["O", 0.9863, 0.5447, 0.824], ["Ga", 0.169, 0.7639, 0.7427]]}, "structure_after_r2scan": {"lattice_angstrom": [[10.88, 0.0, 0.0], [0.0, 10.88, 0.0], [0.0, 0.0, 32.075]], "sites_fractional": [["Si", 0.9744, 0.985, 0.4267], ["Si", 0.2746, 0.2698, 0.4258], ["Si", 0.9765, 0.467, 0.4283], ["Si", 0.275, 0.7673, 0.4261], ["Si", 0.4771, 0.9832, 0.4257], ["Si", 0.7681, 0.2638, 0.416], ["Si", 0.4675, 0.4925, 0.4289], ["Si", 0.7715, 0.7725, 0.426], ["Si", 0.1228, 0.37, 0.3842], ["Si", 0.3782, 0.1294, 0.3827], ["Si", 0.1229, 0.8747, 0.3865], ["Si", 0.3725, 0.6267, 0.3812], ["Si", 0.6201, 0.3872, 0.3843], ["Si", 0.8832, 0.124, 0.3781], ["Si", 0.6279, 0.8794, 0.3842], ["Si", 0.8794, 0.6236, 0.3857], ["Si", 0.0061, 0.2505, 0.3381], ["Si", 0.2484, 0.0002, 0.3415], ["Si", 0.0023, 0.7487, 0.3414], ["Si", 0.2458, 0.4989, 0.3403], ["Si", 0.5034, 0.254, 0.3402], ["Si", 0.7489, 0.0012, 0.3391], ["Si", 0.5031, 0.7516, 0.3404], ["Si", 0.7504, 0.5053, 0.3409], ["Si", 0.125, 0.125, 0.2968], ["Si", 0.375, 0.375, 0.2968], ["Si", 0.125, 0.625, 0.2968], ["Si", 0.375, 0.875, 0.2968], ["Si", 0.625, 0.125, 0.2968], ["Si", 0.875, 0.375, 0.2968], ["Si", 0.625, 0.625, 0.2968], ["Si", 0.875, 0.875, 0.2968], ["Si", 0.0, 0.0, 0.2544], ["Si", 0.25, 0.25, 0.2544], ["Si", 0.0, 0.5, 0.2544], ["Si", 0.25, 0.75, 0.2544], ["Si", 0.5, 0.0, 0.2544], ["Si", 0.75, 0.25, 0.2544], ["Si", 0.5, 0.5, 0.2544], ["Si", 0.75, 0.75, 0.2544], ["Si", 0.125, 0.375, 0.212], ["Si", 0.375, 0.125, 0.212], ["Si", 0.125, 0.875, 0.212], ["Si", 0.375, 0.625, 0.212], ["Si", 0.625, 0.375, 0.212], ["Si", 0.875, 0.125, 0.212], ["Si", 0.625, 0.875, 0.212], ["Si", 0.875, 0.625, 0.212], ["Si", 0.0, 0.25, 0.1696], ["Si", 0.25, 0.0, 0.1696], ["Si", 0.0, 0.75, 0.1696], ["Si", 0.25, 0.5, 0.1696], ["Si", 0.5, 0.25, 0.1696], ["Si", 0.75, 0.0, 0.1696], ["Si", 0.5, 0.75, 0.1696], ["Si", 0.75, 0.5, 0.1696], ["Si", 0.125, 0.125, 0.1272], ["Si", 0.375, 0.375, 0.1272], ["Si", 0.125, 0.625, 0.1272], ["Si", 0.375, 0.875, 0.1272], ["Si", 0.625, 0.125, 0.1272], ["Si", 0.875, 0.375, 0.1272], ["Si", 0.625, 0.625, 0.1272], ["Si", 0.875, 0.875, 0.1272], ["Si", 0.9936, 0.004, 0.0859], ["Si", 0.249, 0.2555, 0.0825], ["Si", 0.9986, 0.5009, 0.0824], ["Si", 0.2499, 0.7513, 0.0849], ["Si", 0.4987, 0.996, 0.0857], ["Si", 0.7512, 0.2516, 0.0834], ["Si", 0.5012, 0.4952, 0.0845], ["Si", 0.7535, 0.7473, 0.0822], ["Si", 0.1233, 0.3844, 0.037], ["Si", 0.3717, 0.1168, 0.0436], ["Si", 0.1214, 0.883, 0.0453], ["Si", 0.3742, 0.62, 0.0438], ["Si", 0.6214, 0.3702, 0.039], ["Si", 0.8754, 0.1263, 0.0406], ["Si", 0.6205, 0.8712, 0.0423], ["Si", 0.8777, 0.621, 0.0349], ["Si", 0.0162, 0.2363, 0.9974], ["Si", 0.2195, 0.0246, 0.0007], ["Si", 0.0279, 0.7461, 0.9994], ["Si", 0.2378, 0.5317, 0.9949], ["Si", 0.5174, 0.2115, 0.0015], ["Si", 0.7283, 0.0129, 0.0014], ["Si", 0.5105, 0.7257, 0.0013], ["Si", 0.7164, 0.5171, 0.9941], ["Ga", 0.0012, 0.2483, 0.6779], ["O", 0.1919, 0.1552, 0.5537], ["Ga", 0.5221, 0.0454, 0.7677], ["Ga", 0.4853, 0.4764, 0.7225], ["O", 0.7752, 0.0605, 0.8893], ["Ga", 0.7328, 0.8729, 0.7496], ["O", 0.183, 0.9542, 0.8471], ["O", 0.0351, 0.6797, 0.5483], ["Ga", 0.1427, 0.5468, 0.8188], ["Ga", 0.5416, 0.1921, 0.6943], ["O", 0.2361, 0.2051, 0.4687], ["Ga", 0.904, 0.1602, 0.8722], ["O", 0.4915, 0.0845, 0.8751], ["Ga", 0.8452, 0.4095, 0.7301], ["Ga", 0.5146, 0.8545, 0.8261], ["O", 0.4117, 0.6008, 0.6284], ["O", 0.2582, 0.5692, 0.5415], ["O", 0.055, 0.5193, 0.4675], ["Ga", 0.1609, 0.0812, 0.9248], ["O", 0.6389, 0.9741, 0.8082], ["O", 0.4884, 0.5644, 0.4743], ["O", 0.8836, 0.33, 0.8717], ["O", 0.0261, 0.2587, 0.6217], ["O", 0.5137, 0.364, 0.6805], ["O", 0.6719, 0.9714, 0.5234], ["Ga", 0.8905, 0.6566, 0.5822], ["Ga", 0.9866, 0.9856, 0.7149], ["O", 0.2746, 0.2854, 0.7206], ["O", 0.6802, 0.4849, 0.5274], ["Ga", 0.384, 0.5862, 0.8059], ["O", 0.2714, 0.1683, 0.8888], ["O", 0.4416, 0.9994, 0.5703], ["O", 0.6934, 0.1576, 0.4419], ["O", 0.9226, 0.7832, 0.6218], ["Ga", 0.8146, 0.8945, 0.6468], ["N", 0.2294, 0.6919, 0.7979], ["O", 0.8352, 0.0125, 0.7455], ["O", 0.2535, 0.7096, 0.4723], ["Ga", 0.1851, 0.4567, 0.7252], ["O", 0.1124, 0.415, 0.57], ["Ga", 0.4419, 0.8932, 0.6959], ["Ga", 0.0093, 0.5645, 0.6715], ["O", 0.331, 0.5308, 0.7083], ["N", 0.6086, 0.1288, 0.6466], ["N", 0.152, 0.6361, 0.6398], ["O", 0.5677, 0.9079, 0.7342], ["O", 0.7086, 0.9209, 0.6025], ["Ga", 0.3191, 0.0813, 0.8382], ["Ga", 0.7185, 0.6469, 0.6794], ["Ga", 0.2669, 0.0181, 0.5791], ["N", 0.1306, 0.1427, 0.9807], ["Ga", 0.6524, 0.1132, 0.4927], ["O", 0.4861, 0.8563, 0.6407], ["Ga", 0.5569, 0.9989, 0.615], ["O", 0.3965, 0.8192, 0.8673], ["Ga", 0.7956, 0.8913, 0.5511], ["O", 0.8942, 0.793, 0.879], ["Ga", 0.5065, 0.9101, 0.5244], ["Ga", 0.7708, 0.1803, 0.6447], ["Ga", 0.527, 0.7141, 0.6045], ["O", 0.0664, 0.856, 0.6897], ["Ga", 0.8602, 0.4331, 0.8221], ["O", 0.1849, 0.1425, 0.8021], ["O", 0.9502, 0.9386, 0.5462], ["O", 0.4975, 0.3655, 0.8881], ["O", 0.7799, 0.9339, 0.9626], ["Ga", 0.5098, 0.7601, 0.9071], ["O", 0.8355, 0.2762, 0.69], ["N", 0.2447, 0.9556, 0.9531], ["O", 0.4027, 0.2263, 0.808], ["O", 0.9246, 0.5292, 0.6181], ["N", 0.4329, 0.7663, 0.9575], ["Ga", 0.8789, 0.9339, 0.9178], ["O", 0.939, 0.2844, 0.9567], ["Ga", 0.2635, 0.2691, 0.7785], ["Ga", 0.7988, 0.3896, 0.4984], ["O", 0.1007, 0.6173, 0.7232], ["Ga", 0.3721, 0.4883, 0.9014], ["O", 0.7856, 0.3002, 0.6013], ["O", 0.3789, 0.8738, 0.4352], ["O", 0.4012, 0.9715, 0.7999], ["O", 0.9873, 0.8028, 0.9533], ["O", 0.7725, 0.7215, 0.5482], ["O", 0.6187, 0.6278, 0.9844], ["O", 0.2928, 0.5165, 0.8515], ["Ga", 0.0117, 0.695, 0.9076], ["O", 0.8706, 0.8806, 0.4407], ["O", 0.6269, 0.1169, 0.9861], ["O", 0.7689, 0.8076, 0.6948], ["O", 0.9235, 0.0968, 0.8186], ["N", 0.8586, 0.3664, 0.4451], ["O", 0.7574, 0.4799, 0.7754], ["O", 0.371, 0.3804, 0.4387], ["Ga", 0.0889, 0.8019, 0.637], ["Ga", 0.3701, 0.6463, 0.5079], ["Ga", 0.6468, 0.0812, 0.8547], ["O", 0.4423, 0.253, 0.9605], ["Ga", 0.1863, 0.265, 0.5978], ["O", 0.9165, 0.4406, 0.5357], ["O", 0.2159, 0.9418, 0.5214], ["O", 0.3995, 0.0629, 0.704], ["Ga", 0.9399, 0.3794, 0.59], ["O", 0.5969, 0.6089, 0.7177], ["O", 0.8513, 0.5527, 0.6973], ["Ga", 0.299, 0.6552, 0.6711], ["O", 0.5108, 0.7006, 0.8008], ["O", 0.177, 0.7304, 0.897], ["Ga", 0.2551, 0.1435, 0.6876], ["O", 0.31, 0.791, 0.7064], ["O", 0.5048, 0.3643, 0.5839], ["O", 0.0874, 0.1247, 0.7041], ["O", 0.7505, 0.742, 0.7888], ["N", 0.5027, 0.7362, 0.5408], ["Ga", 0.9017, 0.4116, 0.9239], ["O", 0.7035, 0.7124, 0.4656], ["O", 0.7381, 0.4624, 0.9432], ["O", 0.501, 0.0232, 0.477], ["O", 0.1745, 0.8806, 0.5962], ["O", 0.0481, 0.405, 0.6954], ["O", 0.9965, 0.5419, 0.9247], ["Ga", 0.7988, 0.1619, 0.778], ["O", 0.2619, 0.1311, 0.6301], ["Ga", 0.6381, 0.6029, 0.7765], ["O", 0.7399, 0.5468, 0.8559], ["O", 0.8804, 0.0454, 0.6595], ["O", 0.6877, 0.2262, 0.8242], ["O", 0.635, 0.8093, 0.8714], ["Ga", 0.2658, 0.7922, 0.9453], ["O", 0.6693, 0.6481, 0.6255], ["Ga", 0.6319, 0.4796, 0.8958], ["N", 0.4999, 0.4665, 0.7812], ["Ga", 0.239, 0.7956, 0.8469], ["O", 0.1592, 0.6673, 0.9833], ["Ga", 0.08, 0.5253, 0.5228], ["Ga", 0.4318, 0.2108, 0.9071], ["O", 0.0036, 0.0528, 0.9027], ["O", 0.0227, 0.0548, 0.4678], ["O", 0.189, 0.4219, 0.7814], ["Ga", 0.5523, 0.3013, 0.7939], ["O", 0.5079, 0.5924, 0.8967], ["O", 0.2889, 0.4866, 0.9497], ["Ga", 0.7665, 0.7221, 0.8484], ["Ga", 0.4431, 0.4209, 0.6308], ["Ga", 0.1575, 0.091, 0.499], ["O", 0.0693, 0.9109, 0.7639], ["Ga", 0.656, 0.3509, 0.5661], ["Ga", 0.088, 0.8463, 0.5437], ["N", 0.6056, 0.1898, 0.749], ["O", 0.8973, 0.3055, 0.7737], ["Ga", 0.2166, 0.534, 0.5962], ["O", 0.2771, 0.3921, 0.625], ["Ga", 0.645, 0.6468, 0.5136], ["Ga", 0.0721, 0.0183, 0.8084], ["O", 0.7033, 0.2512, 0.521], ["O", 0.983, 0.5474, 0.8293], ["Ga", 0.1586, 0.7684, 0.7446]]}, "definitions": "The barrier for holes is the channel's valence edge less the insulator's, and that for electrons is the insulator's conduction edge less the channel's. By our own rule, the glass's valence edge passes over one filled level for every 20 anions, which in oxides usually puts it 0.2 to 0.7 eV under the highest, and with nitrogen can put it further. Its conduction edge passes over up to as many empty levels that are spread over fewer than ten atoms.", "notes_on_the_results": {"why_null": "Most of this design's stacks have no gap, so charge can cross their interfaces and pin the line-up. The mean barriers are left null, as are those of each stack with no gap."}, "run_times": ["r²SCAN and HSE06 on the channel's crystal in our DFT code (8 atoms): 26 s on 16 vCPUs (Intel Xeon).", "melt, quench and vibrations of the glass with PET-MAD, 6 runs (124 atoms): 2,705 to 3,780 s each on 4 vCPUs (AMD EPYC).", "r²SCAN relaxation of the glass in our DFT code, 6 runs (124 atoms): 162 to 2,187 s each on 16 vCPUs (AMD EPYC, Intel Xeon).", "levels of the glass in our DFT code, once with HSE06 and twice with dielectric-dependent PBE0, 6 runs (124 atoms): 413 to 1,172 s each on 16 vCPUs (AMD EPYC, Intel Xeon).", "melt and quench of the insulator on the channel with PET-MAD, 10 runs (244 atoms): 578 to 1,293 s each on 16 vCPUs (AMD EPYC, Intel Xeon).", "r²SCAN relaxation of the stack in our DFT code, 10 runs (244 atoms): 137 to 355 s each on 16 vCPUs (AMD EPYC, Intel Xeon)."]}